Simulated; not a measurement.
{"formula": "Mg3In4Al", "space_group": "I4/mmm", "property": "relaxed structure and formation energy", "method": {"name": "r²SCAN", "program": "dft", "known_error": "On alloys and other crystals with few anions or none in our tests, it missed measured formation enthalpies by 0.05 eV per atom and volumes by 1.5% on average. Its competing phases and elements may have used any of our builds. Put on one zero, their energies agreed within 0.13 meV per atom in nine of ten, but about one magnetic run in fifty ended in another state."}, "notes": ["The hull is built from a list of measured and predicted phases of these elements, in the same method. Most of those were relaxed by a learned potential and then loosely by DFT, which in a few left the potential's cell as it was.", "The states at the Fermi level are averaged over about 0.1 eV.", "A label such as Mg1 counts that element's sites, in the structure's order.", "The formation energy is relative to hcp Mg, tetragonal In and fcc Al.", "Our list of phases has no other structure of this formula, so none was compared."], "values": {"formation_energy_eV_per_atom": -0.049, "energy_above_hull_meV_per_atom": 59, "cohesive_energy_eV_per_atom": 2.34, "band_gap_eV": 0.0, "states_at_fermi_level_per_eV_per_atom": 0.39, "unenhanced_sommerfeld_coefficient_mJ_per_K2_per_mol_of_atoms": 0.91, "density_g_per_cm3": 5.21, "volume_Å3_per_atom": 22.28, "magnetic_order": "none", "dimensions_of_bonding": 3, "is_polar": false, "nearest_neighbours_Å": {"In–Al": 3.11, "Mg–In": 3.11}, "neighbours": {"Mg1": "8 In at 3.11 Å and 4 Al at 3.21 Å [cuboctahedron]", "Mg2": "8 In (4 at 3.14 and 4 at 3.17 Å) and 4 Mg at 3.21 Å [cuboctahedron]", "In": "6 Mg (2 at 3.11, 2 at 3.14 and 2 at 3.17 Å), 2 Al at 3.11 Å and 4 In at 3.21 Å [cuboctahedron]", "Al": "8 In at 3.11 Å and 4 Mg at 3.21 Å [cuboctahedron]"}, "lowest_mixture_of_other_formulas": [{"formula": "Mg3In4", "space_group": "Cmmm", "share_of_atoms": 0.875, "formation_energy_eV_per_atom": -0.123, "structure_is_by_analogy": true}, {"formula": "Al", "share_of_atoms": 0.125}], "energy_above_that_mixture_meV_per_atom": 59}, "structure": {"cell": {"a": 4.54, "c": 17.292}, "sites": [["Mg", "2a", 0, 0, 0], ["Mg", "4e", 0, 0, 0.2486], ["In", "8g", 0, 0.5, 0.1232], ["Al", "2b", 0, 0, 0.5]], "relaxed_in": "r²SCAN", "before_relaxation": {"source": "a calculated one from the Alexandria database", "space_group": "C2/m", "cell": {"a": 17.691, "b": 4.629, "c": 4.629, "beta": 103.63}, "sites": [["Mg", "2a", 0, 0, 0], ["Mg", "4i", 0.2487, 0, 0.2486], ["In", "4i", 0.1228, 0, 0.6231], ["In", "4i", 0.3772, 0, 0.8776], ["Al", "2d", 0, 0.5, 0.5]]}}, "notes_on_the_results": {"notes": ["DFT reaches this structure both by itself and after a learned potential has taken the relaxation's first steps. No distortion of lower symmetry was looked for, except any that an order of spins or orbitals brings, so the crystal may be unstable against one.", "The crystal's relaxation began in space group C2/m with 8 atoms in the primitive cell, and ended within 0.03 Å of the higher symmetry of space group I4/mmm.", "No moments survive from a start with parallel spins."]}, "run_times": {"relaxation_and_ground_state": ["The learned potential PET-MAD, first guess at the structure, which DFT may not use (8 atoms): 8 s on 4 vCPUs (AMD EPYC).", "r²SCAN single point, 4 runs (8 atoms): from 7 s (243 k-points, light settings) to 12 s (243 k-points, spin-polarised, light settings) on 4 vCPUs (AMD EPYC), summing to 39 s.", "r²SCAN relaxation, 4 runs (8 atoms): from 7 s (96 k-points, 4 steps) to 15 s (243 k-points, 6 steps) on 16 vCPUs (AMD EPYC), summing to 48 s.", "r²SCAN single point with band energies (8 atoms, 243 k-points, bands at 127 k-points): 14 s on 4 vCPUs (AMD EPYC).", "Together these used 17 vCPU-minutes."]}}